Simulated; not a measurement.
{"formula": "LaCoRh2B", "space_group": "P4/mmm", "property": "magnetocrystalline anisotropy and orbital moments", "method": {"name": "r²SCAN with spin–orbit coupling, in the projected form, by second variation, summed by tetrahedra", "program": "dft", "known_error": "On 20 ferromagnetic metals in our tests, given their measured structures and orders, it had the measured easy direction for 16 and the anisotropy constant within a factor of two for 10, but another order can reverse its sign. r²SCAN has no unique form for spins that can tilt. On 60 random magnets with small cells, in the DFT code but with smearing, older PAW data and coarser k-meshes, the spin–orbit part in its multicollinear form, which we trust less, differed from the projected form's by a median of 21%, and had the other sign for 6. In the projected form, second variation came within 10% of self-consistent runs for 56 of the 58 of those that had both."}, "notes": ["The anisotropy is for 0 K, and includes the dipolar energy. We haven't tested the orbital moments against measurements.", "The remaining notes are on the crystal's structure and ground state.", "r²SCAN puts the magnetic metals Cr, Fe and Co too low in energy beside many of their compounds, so one that has been made can seem unstable, most of all where that element is among its competing phases.", "r²SCAN can give a metal moments that are too large, or that the real one lacks, and can choose the wrong order."], "caution": "Some of these results are doubtful; see the notes after them.", "values": {"anisotropy_constant_MJ_per_m3": -0.069, "anisotropy_energy_meV_per_magnetic_atom": -0.032, "easy_plane_at_right_angles_to": "c", "direction_is_clear_of_the_k_point_error": true, "spin_magnetisation_T": 0.14, "orbital_moments_μB": {"spins along c": {"La": -0.004, "Co": 0.082, "B": 0.003}, "spins along a": {"La": -0.003, "Co": 0.037, "B": -0.002}}}, "structure": {"cell": {"a": 4.272, "c": 4.075}, "sites": [["La", "1a", 0, 0, 0], ["Co", "1c", 0.5, 0.5, 0], ["Rh", "2e", 0, 0.5, 0.5], ["B", "1d", 0.5, 0.5, 0.5]], "relaxed_in": "r²SCAN", "starting_structure": "a calculated one from the Alexandria database"}, "ground_state": {"method": "r²SCAN", "program": "dft", "energy_above_hull_meV_per_atom": 118, "magnetic_order": "ferromagnetic", "kind_of_order_is_decided_in_this_method": false}, "notes_on_the_results": {"notes": ["Spin–orbit coupling is added to the collinear state by second variation. In r²SCAN the spin moments within atomic spheres are La −0.07, Co 1.21, B −0.06 μB.", "The spins lie in the plane at right angles to c. Along c they cost 0.0323 meV per magnetic atom more, so K = −0.069 MJ/m³, to within about 0.025 from the k-points and how they are summed.", "In meV per magnetic atom, the energy along a less that along c is made of −0.0302 from spin–orbit coupling in second variation with smearing, −0.0002 from removing the smearing and −0.0019 from the dipolar fields between the atoms (without a sample's shape). Half the change in each element's spin–orbit energy is La +0.0636, Co −0.0021, Rh −0.1057, B +0.0007. That splits what two elements cause together equally between them, and would add up to the first part if second order were exact.", "Orbital moments are means over a site's atoms, projected on orthogonalised (Löwdin) atomic orbitals, in second variation, and positive where parallel to the atom's spin.", "The anisotropy field 2|K|/M would be 1.27 T, but no field, magnetic hardness or energy product is given as a value where μ₀M is under 0.2 T.", "The elements' parts nearly cancel, so second variation may be far off a self-consistent result.", "The dipolar part is summed over the spin density of the run without spin–orbit coupling. It leaves out each atom's field on itself, taking an atom to be all the points that lie nearest to it. With touching spheres as the atoms, it would be −0.0027 meV per magnetic atom, in place of −0.0019.", "In its projected form, r²SCAN sees the spin density only along the direction that is being tested, so a tilt of the spins away from that direction has no exchange field.", "The finest k-mesh has 4,000 points. The directions' energies are summed on it by tetrahedra, which have no smearing but converge more slowly with the k-mesh. The density, the spin and orbital moments and the elements' shares have a Gaussian smearing of 0.1 eV. The PAW data and the cutoff, of 561 eV, are the defaults of the DFT code.", "The remaining notes are on the crystal's structure and ground state.", "The magnetic order is undecided, since the lowest states are too close to rank with confidence."]}, "run_times": {"this_property": ["r²SCAN single point (5 atoms, 500 k-points, spin-polarised): 15 s on 4 vCPUs (Intel Xeon).", "NumPy and SciPy, dipolar sum over the spin density: 3 s on 4 vCPUs (Intel Xeon).", "r²SCAN single point with force-theorem magnetic anisotropy, continued from the converged state (5 atoms, 500 k-points, 4,000-point k-mesh for the non-self-consistent bands, spin-polarised): 1.8 min on 4 vCPUs (Intel Xeon).", "Together these used 8.2 vCPU-minutes."]}}